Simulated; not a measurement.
{"formula": "MnVSe4", "space_group": "P2/m", "property": "electric field gradients and quadrupole couplings", "method": {"name": "r²SCAN+rVV10", "program": "dft", "known_error": "In our tests on 74 crystals, none a known magnet or with a U, 83 quadrupole couplings lay typically 10% from the measured ones, but small ones can be far off, and in four salts with nearly degenerate d orbitals Fe's Mössbauer splittings were mostly 1.6 to 3 times too large."}, "notes": ["The gradients are for atoms at rest. Vzz is the tensor's principal value of largest size. A coupling is the size of eQVzz/h, for the isotope's tabulated quadrupole moment Q (Stone, IAEA, INDC(NDS)-0833, 2021). A site's number counts its element's sites in the structure's order.", "The gradients are those of the magnetic state, whose order, uneven filling of the orbitals or slight distortion can give a site a gradient or an asymmetry that the structure's symmetry forbids. Where it makes a site's atoms differ, the largest is given. An NQR line leaves out the hyperfine field of that order, which would split it.", "The remaining notes are on the crystal's structure and ground state.", "Without a U, r²SCAN+rVV10 can turn an insulating sulfide or selenide with moments into a metal, as r²SCAN did GaV₄S₈ in our tests, though most such metals had no gap in HSE06 either.", "r²SCAN+rVV10 can give a metal moments that are too large, or that the real one lacks, and can choose the wrong order."], "caution": "Some of these results are doubtful; see the notes after them.", "values": {"sites": {"Mn": {"Vzz_1e21_V_per_m2": 1.93, "asymmetry": 0.1, "isotope": "55Mn", "quadrupole_coupling_size_MHz": 15.4, "highest_NQR_line_MHz": 4.61}, "V": {"Vzz_1e21_V_per_m2": 3.97, "asymmetry": 0.68, "Vzz_axis": "along b", "isotope": "51V", "quadrupole_coupling_size_MHz": 5.0, "highest_NQR_line_MHz": 1.02}, "Se1": {"Vzz_1e21_V_per_m2": 13.1, "asymmetry": 0.51}, "Se2": {"Vzz_1e21_V_per_m2": -12.8, "asymmetry": 0.28}}}, "structure": {"cell": {"a": 6.163, "b": 3.464, "c": 5.835, "beta": 89.46}, "sites": [["Mn", "1a", 0, 0, 0], ["V", "1e", 0.5, 0.5, 0], ["Se", "2m", 0.3321, 0, 0.7495], ["Se", "2n", 0.1632, 0.5, 0.2455]], "relaxed_in": "r²SCAN+rVV10", "starting_structure": "a calculated one from the Alexandria database"}, "ground_state": {"method": "r²SCAN+rVV10", "program": "dft", "energy_above_hull_meV_per_atom": 8, "magnetic_order": "ferromagnetic", "kind_of_order_is_decided_in_this_method": false}, "notes_on_the_results": {"notes": ["By Löwdin's projections, V's d orbitals hold 3.73 electrons, and dxy + dx²−y² − (dxz + dyz)/2 − dz² is +0.19, with z along the axis of Vzz. These counts move charge from anions to cations, so they compare only between sites with like neighbours, and to about 0.03 electron. A positive imbalance makes Vzz more positive, but uneven p orbitals, which aren't counted, often outweigh it.", "At Mn, Se1 and Se2, a coarser mesh of k-points may change the gradient by up to a quarter, or by 0.04 × 10²¹ V/m² where it is small.", "The remaining notes are on the crystal's structure and ground state.", "The crystal's relaxation moved far from the starting structure.", "The magnetic order is undecided, since the lowest states are too close to rank with confidence."]}, "run_times": {"this_property": ["r²SCAN+rVV10 single point with electric field gradients, 2 runs (6 atoms, spin-polarised): 78 s (1,456 k-points) and 2.2 min (3,060 k-points) on 16 vCPUs (Intel Xeon).", "r²SCAN+rVV10 single point (6 atoms, 672 k-points, spin-polarised): 42 s on 16 vCPUs (Intel Xeon).", "Together these used 67 vCPU-minutes."]}}